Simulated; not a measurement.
{"property": "adsorption energy", "adsorbate": "SiMe3(OH)", "adsorbate_name": "hydroxytrimethylsilane", "adsorbate_formula": "C3H10OSi", "surface": "Ru(0001), with a full layer of H in fcc hollows", "series": ["Adsorption of trimethylsilyl compounds, Me3SiX, on Ru(0001), with a full layer of H in fcc hollows, changing the group X", "Adsorption of SiMe3(OH) on Ru(0001), changing how the surface is ended"], "definition": "The energy of the slab with one adsorbate, less those of the relaxed clean slab and the free adsorbate, so that a negative one means binding. It has no zero-point, thermal or spin–orbit term.", "method": "Plane-wave PAW DFT, with a dipole correction and Gaussian smearing of 0.2 eV, extrapolated to none. r²SCAN+rVV10 relaxed the slabs at a cutoff of 570 eV with a shifted 2×2 mesh, and their energies are single points with a shifted 3×3 mesh. rev-vdW-DF2 and vdW-DF2 each relaxed the lowest structure and its references again, with no search of its own (so a looser form may be lower in it) and with the slab scaled to its own lattice, at 510 eV (570 for vdW-DF2). The free adsorbate is in a box, at Γ with 0.01 eV of smearing, relaxed from a conformer that the learned potential OrbMol chose. The DFT code's cutoffs are the middle of a smooth edge, and its single points have its search for lower electronic states. The slab's runs have no spin.", "slab": "The slab was cut from the bulk crystal, with 4 atomic layers. The lowest 2 are held at the bulk's places. Its cell has 64 Ru and 16 H, and one adsorbate on one side, which is 0.99 per nm².", "search": "The learned potential PET-MAD with D3 and another learned potential proposed poses from 240 starts and 48 further moves. DFT took a few steps in 10 trials, and went on to relax 4. The search was for the whole molecule, and didn't look for its reactions, whose products may lie much lower. Starts were put in contact, so a barrier may lie between the gas and a structure here.", "known_errors": "This sort of face wasn't checked against measurements. On others r²SCAN+rVV10 mostly bound small adsorbates too strongly, with mean errors of 23% for atoms, radicals and CO on bare metals, 31% for other molecules there and 41% on bare conducting compounds. Against the RPA on its own structures, on Cu, Ru, Mo and TiN, r²SCAN+rVV10 bound molecules more strongly by 0.42 eV on average (44%, in 38 cases), and atoms and radicals by 0.45 eV (12%, in 17). rev-vdW-DF2 did so by 21% and 13%. In 70 random cases, two searches that were at least as thorough as this one differed by over 0.05 eV in five (by up to 1.2 eV, or about 50%), and in a sixth only one of them found a minimum with the molecule whole. So a lower structure is missed in a few per cent or more. In 25 cases, 1.3 to 2 times the area moved the energy by 0.02 eV on average (1%), and 0.19 at most. On ten metallic faces two more held layers moved CO's and O's energies by 0.06 eV on average (2%), and by 0.13 at most.", "adsorption_energy_eV": {"r²SCAN+rVV10": -0.45, "rev-vdW-DF2": -0.37, "vdW-DF2": -0.37}, "agreement": "The 3 functionals agree on the sign. They span 0.08 eV, or 18% of r²SCAN+rVV10's value.", "in_r²SCAN+rVV10": {"geometry": {"about": "A bond here is a distance within 0.4 Å of the sum of two covalent radii, or 0.3 Å with H.", "binding": "No atom of it is within bonding distance of the surface, and it has no ordinary hydrogen bond.", "pair_that_comes_nearest_to_a_bond_ang": {"adsorbate O to surface Ru": 3.2}, "height_of_its_lowest_O_over_the_outermost_Ru_ang": 3.19, "largest_move_in_the_slab_but_for_H_ang": {"Ru": 0.01}, "shortest_distance_to_its_periodic_images_ang": 5.96}, "parts_of_the_energy_eV": {"straining_the_slab": 0.01, "straining_the_adsorbate": 0.01, "between_its_periodic_images_without_the_slab": 0.0, "joining_the_two_in_those_shapes": -0.47}, "rVV10's_term_within_the_whole_eV": -0.35, "bader_charges_e": {"net_on_the_adsorbate's_atoms": -0.01}, "dipole_of_the_free_adsorbate_debye": 1.27, "work_function_clean_and_covered_eV": [5.08, 4.68], "d_band_centre_of_the_clean_site_from_the_fermi_level_eV": {"Ru": -1.82}, "structure": {"about": "In Å, from the slab's nearest atom, with z along the outward normal.", "cell_ang": [[10.788, 0.0, 0.0], [-5.394, 9.343, 0.0], [0.0, 0.0, 28.0]], "adsorbate": ["Si 2.20 1.43 3.33", "C 3.76 0.45 3.10", "H 4.48 0.66 3.89", "H 4.24 0.70 2.15", "H 3.56 -0.62 3.10", "C 1.47 1.13 5.03", "H 0.53 1.67 5.16", "H 2.15 1.47 5.81", "H 1.27 0.07 5.19", "C 2.49 3.25 3.08", "H 3.12 3.66 3.88", "H 3.00 3.44 2.13", "H 1.56 3.82 3.07", "O 1.16 0.84 2.18", "H 0.31 1.28 2.08"], "nearest_atoms_of_the_slab": ["H 0.00 0.00 0.00", "H 2.74 4.71 0.01", "H 5.44 0.02 0.01", "H 1.39 2.41 0.00", "H 4.09 2.36 0.02", "H 2.77 0.01 0.01", "H -1.29 2.35 0.03", "Ru 4.09 0.81 -1.02", "Ru 2.74 3.14 -1.02", "Ru 1.39 0.81 -1.01", "H 5.44 4.70 0.02", "H 0.04 4.70 0.02", "Ru -1.31 0.81 -1.02", "H 4.09 -2.31 0.02", "Ru 0.04 3.14 -1.02", "H 6.79 2.36 0.02", "H 1.39 -2.30 0.02", "H -2.65 0.03 0.02"]}}, "as_the_other_functionals_relaxed_it": {"rev-vdW-DF2": {"lattice_longer_by_percent": 0.5, "distance_from_its_O_to_Ru_ang": 3.31}, "vdW-DF2": {"lattice_longer_by_percent": 3.6, "distance_from_its_O_to_Ru_ang": 3.46}}, "orbital_levels_from_the_vacuum_eV": {"about": "An empty level within 1.2 eV of the vacuum is left out.", "r²SCAN+rVV10": {"free_adsorbate": {"highest_filled": -6.87}}}, "runs_below": "They are those on the slab with its adsorbate, and any that ran out of memory. The references' had like inputs, and are left out with their warnings. The first steps were stopped after six on purpose, which the DFT code can call a failure.", "run_times": ["relaxations with a learned potential, and not DFT (95 atoms): 25 s on one shared H100.", "search for poses with the learned potential PET-MAD-S 1.6.0 and D3 (95 atoms): 1,126 s on 16 vCPUs (AMD EPYC).", "r²SCAN+rVV10 first steps from several poses in the DFT code, 3 runs (95 atoms): 489 to 1,344 s each on 8 vCPUs (AMD EPYC, Intel Xeon).", "r²SCAN+rVV10 relaxation, 3 runs (95 atoms): 112 to 189 s each on 8 vCPUs (AMD EPYC, Intel Xeon).", "r²SCAN+rVV10 single point, 4 runs (95 atoms): 353 to 521 s each on 8 vCPUs (AMD EPYC).", "rev-vdW-DF2 relaxation (95 atoms): 647 s on 8 vCPUs (Intel Xeon).", "rev-vdW-DF2 single point (95 atoms): 124 s on 8 vCPUs (AMD EPYC).", "vdW-DF2 relaxation (95 atoms): 510 s on 8 vCPUs (AMD EPYC).", "vdW-DF2 single point (95 atoms): 118 s on 8 vCPUs (AMD EPYC)."]}